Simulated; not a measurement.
{"formula": "NaMg2MnBr8", "space_group": "P2/m", "property": "band gap", "method": {"name": "HSE06, without phonons or spin–orbit coupling", "program": "dft", "known_error": "We have no test on such magnets, and in our tests on 44 magnetic insulators of 3d metals HSE06 missed the measured gap by 0.7 eV on average."}, "notes": ["Whether the gap is direct is judged in the zone of the magnetic cell, which is twice as large as the crystal's primitive cell and folds its bands.", "HSE06 can hold up moments and open a false gap in a compound that is really a metal, as many with one d electron or a mixed valence are.", "The remaining notes are on the crystal's structure and ground state.", "r²SCAN+U+rVV10 can choose the wrong magnetic order, or give one to a crystal that really has none."], "values": {"band_gap_eV": 1.1, "gap_type": "indirect", "least_direct_gap_eV": 1.21, "sizes_of_the_largest_moments_within_atomic_spheres_μB": {"Mn": 4.03}}, "structure": {"cell": {"a": 6.159, "b": 7.766, "c": 6.694, "beta": 91.82}, "sites": [["Na", "1a", 0, 0, 0], ["Mg", "2l", 0.5, 0.2556, 0.5], ["Mn", "1b", 0, 0.5, 0], ["Br", "2m", 0.2822, 0, 0.6569], ["Br", "2n", 0.2575, 0.5, 0.6523], ["Br", "4o", 0.2427, 0.2744, 0.1516]], "relaxed_in": "r²SCAN+U+rVV10 (U = 1.7 eV on Mn)", "starting_structure": "a calculated one from the Alexandria database"}, "ground_state": {"method": "r²SCAN+U+rVV10", "program": "dft", "energy_above_hull_meV_per_atom": 85, "band_gap_eV": 0.42, "magnetic_order": "antiferromagnetic"}, "run_times": {"this_property": ["HSE06 single point with band energies (24 atoms, 18 k-points, bands at 9 k-points, spin-polarised): 87 s on 32 vCPUs (Intel Xeon)."]}}